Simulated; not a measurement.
{"formula": "Y4MgIn2", "space_group": "R-3m", "property": "orbital make-up of the electronic states", "method": {"name": "r²SCAN, with Löwdin's projections of the states", "program": "our DFT code", "known_error": "In our tests on 61 crystals, our DFT code and VASP agreed within 0.05 eV on a centre and 1 point on a share nine times in ten, but another choice of orbitals often changes a share by 10 to 60% of itself, and typically moves a centre by 0.1 eV, or by 0.3 for an early metal's d and 0.7 for a metal's p."}, "notes": ["Our DFT code projects the states on free atoms' orbitals, made orthogonal by Löwdin's method, and our own script averages over energy, so counts and shares are approximate.", "A shell's centre is the mean energy of the middle 80% of its filled states, over all its element's atoms, and its marks are the means around their 10% and 90% points. Its count includes its share of the bonds, so a formally empty shell has one too.", "Energies are from the Fermi level, and states are counted down to −17 eV. A shell may have gaps between its marks, so its centre is a mean and needn't be a level. Weight in a distant band can pull a mark far out, and the centre too.", "Densities of states are of both spins, and are converged to about 5%, except beside narrow peaks and in dips. Those at the Fermi level are averaged over about 0.1 eV, so beside a steep edge they take in its tail.", "The rest of the states lies in shells that aren't named, such as most elements' outer s, or in no orbital, as between the atoms. Most metals' empty p shells aren't projected on, so their neighbours' counts and shares take in part of that weight.", "The d shell of Y is wide enough to take in part of the neighbours' states, so its weight in the filled states and at the Fermi level can be too high.", "These states are calculated without spin–orbit coupling, which would split In 5p."], "caution": "The crystal's structure or ground state is in some doubt; see the notes after the results.", "structure": {"cell": {"a": 5.258, "c": 25.355}, "sites": [["Y", "6c", 0, 0, 0.1304], ["Y", "6c", 0, 0, 0.3835], ["Mg", "3a", 0, 0, 0], ["In", "6c", 0, 0, 0.2546]], "relaxed_in": "r²SCAN", "starting_structure": "a calculated one from the Alexandria database"}, "values": {"filled_shells": {"Y 4d": {"electrons_per_atom": 2.1, "centre_eV": -1.49, "lower_mark_eV": -4.5, "upper_mark_eV": -0.3}, "In 5s": {"electrons_per_atom": 1.2, "centre_eV": -5.97, "lower_mark_eV": -6.7, "upper_mark_eV": -4.4}, "In 5p": {"electrons_per_atom": 2.8, "centre_eV": -1.85, "lower_mark_eV": -3.5, "upper_mark_eV": -0.8}}, "states_at_the_fermi_level_per_eV_per_atom": 0.48, "mean_states_per_eV_per_atom_in_ranges_from_the_fermi_level": {"−1.5 to 0 eV": 0.71, "−0.3 to 0 eV": 0.41, "0 to 0.3 eV": 1.1, "0 to 1.5 eV": 0.97}, "shares_at_the_fermi_level_percent": {"Y 4d": 89, "In 5p": 4, "the rest": 7}, "states_at_the_fermi_level_per_eV_per_atom_of_its_element": {"Y 4d": 0.74, "In 5s": 0.005, "In 5p": 0.059}}, "ground_state": {"method": "r²SCAN", "program": "our DFT code", "energy_above_hull_meV_per_atom": 93, "magnetic_order": "antiferromagnetic", "kind_of_order_is_decided_in_this_method": false}, "notes_on_the_results": {"notes": ["Within 1.5 eV of the Fermi level the density of states, per eV and atom and averaged over about 0.1 eV, is highest (1.44) at +1.30 eV. Within 1.5 eV of the Fermi level it is lowest (0.37) at −0.10 eV.", "The remaining notes are on the crystal's structure and ground state.", "The magnetic order is undecided, since the lowest states are too close to rank with confidence. DFT often gives a metal weak moments that the real one lacks, so this one's may not be real."]}, "run_times": {"this_property": ["Our DFT code, r²SCAN single point with density of states (14 atoms, 8×8×8 k-mesh, 15×15×15 k-mesh for the density of states, spin-polarised): 3.3 min on 16 vCPUs (Intel Xeon)."]}}